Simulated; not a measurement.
{"formula": "InAs2Se6", "space_group": "C2/c", "property": "vacancy", "of": {"defect": "As vacancy", "charge": 0}, "method": {"name": "r²SCAN+rVV10 supercell, relaxed in a fixed cell", "program": "dft", "known_error": "In 25 pure metals the vacancy's energy was 0.3 eV from the measured one on average and up to 1.1 eV off; no alloy or metallic compound was checked, and of magnetic compounds only two oxides, whose O vacancies were 0.3 and 0.9 eV too high."}, "caution": "The crystal's structure or ground state is in some doubt; see the notes after the results.", "values": {"formation_energy_with_its_atom_put_in_its_element_eV": null, "element_as": null, "change_of_net_moment_muB": null}, "structure": {"cell": {"a": 13.681, "b": 12.244, "c": 7.869, "beta": 123.3}, "sites": [["In", "4e", 0, 0.1503, 0.25], ["As", "8f", 0.1968, 0.4039, 0.4884], ["Se", "8f", 0.0636, 0.4476, 0.9856], ["Se", "8f", 0.1388, 0.2501, 0.5955], ["Se", "8f", 0.1415, 0.0445, 0.1855]], "relaxed_in": "r²SCAN+rVV10", "starting_structure": "a calculated one from the Alexandria database"}, "ground_state": {"method": "r²SCAN+rVV10", "program": "dft", "energy_above_hull_meV_per_atom": 109, "magnetic_order": "none"}, "notes_on_the_results": {"notes": ["Its energy isn't settled. Of the 55 atoms over 5.0 Å away, it moves 45 by more than the 0.5 Å that is allowed. The largest such move is Se's 1.86 Å, so the supercell may be too small for it, or the crystal unstable. The crystal itself has a lower form, into which the defect lets it relax. With the atom put back, the supercell of 72 atoms relaxes to 23 meV per atom under the crystal, or 1.64 eV in all. There Se has moved furthest, by 1.64 Å, and to within 0.1 Å the space group is P2_1. In a supercell of 72 atoms that repeats every 13.7 Å, the calculation gave 1.05 eV for the vacancy, against grey As (space group R-3m). The vacancy is set against the supercell relaxed without it, which lies 1.64 eV under the undistorted crystal. The cell's net moment changed by 1.00 μB. A lone vacancy's energy in this crystal may be very different, so nothing here counts as a value. A learned potential (PET-OMat) finds the crystal itself ready to distort, as DFT does, so DFT started from the undistorted crystal. Other minima weren't looked for, and one may be lower.", "The remaining notes are on the crystal's structure and ground state.", "The crystal's relaxation moved far from the starting structure.", "The ground state's bands, in r²SCAN+rVV10, touch or overlap only slightly, and that functional can close a real gap."]}, "run_times": {"this_property": ["The learned potential PET-OMat, relaxations of a supercell with a vacancy (71 atoms, 1 defect position): 93 s on 16 vCPUs (AMD EPYC).", "r²SCAN+rVV10 relaxation in a fixed cell, 3 runs (4 k-points): from 4.2 min (72 atoms, 14 steps) to 12 min (71 atoms, spin-polarised, 27 steps) on 16 vCPUs (Intel Xeon), summing to 22 min.", "r²SCAN+rVV10 single point, 4 runs: from 71 s (71 atoms, 4 k-points, spin-polarised) to 6.1 min (71 atoms, 3×3×3 k-mesh, spin-polarised) on 16 vCPUs (Intel Xeon), summing to 12 min.", "r²SCAN+rVV10 single point, 2 runs (18 atoms): 32 s (16 k-points) and 77 s (108 k-points) on 4 vCPUs (Intel Xeon 6975P-C).", "Together these used 9.7 vCPU-hours.", "Its runs, timed or not, include those on the perfect crystal, but not any shared ones behind its element's energy."]}}